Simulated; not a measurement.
{"film": "Ni", "face": "Ni(111)", "precursor": "Ni(iPr-dad)2", "co_reactants": ["CH3CH2I", "H2"], "abbreviations": {"iPr-dad": "1,4-diisopropyl-1,4-diazabutadiene, C8H16N2"}, "about": "A calculated cycle of thermal atomic layer deposition (ALD), in growth on one face of the film itself, so it says nothing of nucleation on another material. Its values are calculated, and use a measurement only where they say so. The precursor and the process may never have been tried, and volatility wasn't calculated. * marks an adsorbed species, (g) a gas and (s) a solid. Formulas show which atoms are joined, and no multiple bonds.", "caveat": "In rev-vdW-DF2's tests of this slab with Cl, CO and an adatom, a finer k-mesh than the energies' moved an energy of adsorption by up to 0.01 eV (0.8%), a wider cell (where the site was the same) by 0.007 eV (0.4%), and more held layers by 0.01 eV (0.6%), where the percentages are of those energies' mean size. r²SCAN+rVV10 makes the clean slab a stronger magnet than rev-vdW-DF2 does (0.81 μB an atom against 0.65), and can stand apart on it: counted from CH₄ and H₂, it puts a C atom 0.48 eV higher, against at most 0.13 on the pure metals without spin.", "series": ["Thermal ALD on Ni(111) with CH3CH2I and then H2, in which the metal's precursor changes", "Thermal ALD on Ni(111) from Ni(iPr-dad)2, in which the co-reactant changes", "Thermal ALD from Ni(iPr-dad)2 and CH3CH2I and then H2, in which the film or its face changes"], "conditions": "Ni(iPr-dad)2 at 10 Pa for 2 s, then CH3CH2I at 100 Pa for 10 s, then H2 at 100 Pa for 10 s, each followed by 5 s in vacuum.", "method": {"slab": "The slab was cut from the crystal at rev-vdW-DF2's lattice (a = 3.497 Å), and is 6.1 Å thick, with its lowest 50% of atoms held. It's a magnet in rev-vdW-DF2, with up to 0.7 μB on an atom, and the learned potentials that proposed its structures take no spin.", "dft": "Plane-wave PAW DFT in our DFT code. Each adsorbed fragment and each step was calculated alone on a slab about 11 to 14 Å wide. Learned potentials proposed poses and paths, and rev-vdW-DF2 gave the structures and the adsorbates' harmonic vibrations. r²SCAN+rVV10, optB88-vdW and RPBE are single points on those. optB88-vdW is close kin to rev-vdW-DF2, so their agreement shows little. RPBE has no dispersion, and can leave a molecule unbound on those structures, which acts as a false barrier to its landing, so its kinetics means little for bulky precursors.", "network": "The steps were listed by rule: the loss of each ligand, the scissions of small fragments, chosen transfers of H and of ligands, and the ways to volatile products. A step outside that list may be faster. A metal complex or silane that any of our cycles doses is taken only in the pose in which it lands, even where a step makes it on the face. Some have a form that is lower by 0.2 to about 2 eV, so such a step can be far too slow. A larger ligand breaks down only by the one or two routes that a rough search with the learned potential PET-MAD found easiest, and takes H in one order. That choice matters: for one Ru precursor, adding other cycles' carbon fragments cut the growth 7 to 600 times, and the precursor's own deposition thousands of times.", "rates": "Harmonic transition-state theory, on the adsorbates' own modes less a saddle's lowest, with those under 50 cm⁻¹ raised to that, and ideal gases with their full entropy. There's no tunnelling, and equivalent paths count once. Diffusion and a molecule's landing in its adsorbed state are assumed to have no barrier. An atom joins or leaves a solid, with no barrier, as a bare adatom. On a flat face a lone one usually lies well above the solid, so the last ligand may leave more easily at a real step or island. A metal atom can also do so with one of the face's O, as at a kink, and in a further run with one halogen. Either can give etching, which may or may not be real. Where DFT's layers of a compound film's own elements, or of Al or Zn, gather into islands, atoms also pass straight between those and the solids, which can speed etching as well as growth, though a step's values are a lone adatom's. Other atoms first have to leave theirs.", "simulation": "Our own mean-field rate equations, with 15 sites a nm² and nothing fitted to measurements, ran from the clean face for up to 100 cycles. Residues can go on building up for thousands, so even a growth that isn't marked as still changing may later fall, or stop. By-products never return, one with a metal, Si or B but no C or H leaves no faster than its vapour pressure in that functional allows (where it isn't also a reactant, and the calculated solids and 100 Pa of O2 can make it up; RPBE's is often many powers of ten above the others', and can give false etching), and the face keeps its structure. In a cycle, residues stay on top and block the face, and a solid that their chemical potentials favour is only noted. The precursor was also run by itself, on the steps that all its cycles on this face share, and once more with its metal's carbides, nitrides, oxides and phosphides free to grow and one atomic layer of the film within reach. Any carbon of its own can also become graphite, with no barrier, in a third such run, and in no other. In those three its own O, and its N except on a nitride, are crowded as its other fragments are. No other solid has a surface of its own, so the model can miss the growth of an oxide that ends a real window. The cycles ended sooner only where they repeated exactly, or were very slow to integrate. Any others are marked as still changing if their deposit varied by over 5% plus 0.005 atoms a nm² in the last 30, unless they swing. A swing's mean can depend on the time steps. Bare foreign adatoms that are under 1e-20 a site name no solid, unless the face also holds islands of them, or bare carbon chains.", "crowding": "A fragment's binding weakens as in DFT's layers of it, or of one with the same two or more atoms other than H, and steeply beyond the densest, which a small cell can make too sharp for a large ligand. Any other, and NH3, is raised by the layer's spreading pressure times its van der Waals footprint, and if it's volatile by at most its binding. Any attraction in DFT's layers is left out, unless single atoms gather into islands. A gas with a calculated vapour pressure counts as volatile above 1e-4 Pa, a sharp switch that can itself start or stop the growth. Only this cycle's own layers lend their curves, so another cycle on this face may crowd the same fragment differently. A molecule that may lie on top of the layer takes almost no room, so one that evaporates slowly can pile up past a layer. A metal complex's saddle is raised as its reactants are, and any other by the mean of its two sides. There are no hydrogen bonds between unlike species, so NH3 and H2O are hindered too much. In 5678 of our rev-vdW-DF2 calculations of a fragment or a saddle in a layer of another, made after this rule was chosen, the mean rise was 0.52 eV, and 0.80 eV by this rule, whose mean error was 0.50 eV (77% of the rises' mean size). 40% of those layers were of O, CO, Cl or F, and 75% on pure metals. A full layer can jam, since a step's products need their whole size in it, which can give a false lack of growth. Growth can be very sensitive to those sizes: making one residue 7% smaller cut one cycle's a hundredfold, and giving fragments that differ only in H their own sizes, in place of one, moved some onsets by over 200 K, in several functionals alike. The model also assumes that H crowds only H, that bare metal atoms crowd only each other, that a co-reactant's own O, N, halogen, Si, B, Al or Zn species crowd only each other (but for O beside a halide or oxide precursor), and that all the rest crowd each other. In DFT's layers those groups do crowd each other. The assumption stands in for a real layer's defects and for reactions on top of it, so the groups' amounts can add up to more than a real face holds. One further run has a single group. Where a layer was calculated in two cells, and its lone fragment binds more strongly in the wider one than in the narrower, that gain is left out, as is any smaller repulsion."}, "checks_against_measurements": ["This model missed our pass mark against published processes (70% of each outcome right, and temperatures within 50 K, better than guessing their median and 75% in order). So did an earlier version, whose cases guided its changes. It ran at its own doses, on flat faces, and is fitted to no case, but wasn't built blind to any. Growth counted, self-limited or not, at any temperature that the paper tried, unless one foreign solid stayed favoured. The figures are rev-vdW-DF2's. Its new cases are too few for a pass. Of 6 processes that grew the metal, it grew it in 3, but all of those are just old cases with one more dose. In 6 that grew an oxide or a nitride, it grew no metal, but nothing else either. For 7 precursors, its temperatures of decomposition were a mean 219 K from the published ones (42% of the absolute temperature; +162 K with its sign), or 120 K (23%; +40 K) if their carbon can become graphite, against 85 K for guessing their median. Many of the published ones are only upper bounds, and one is disputed. On the old cases, which are no test of the changes, it grew the metal in 19 of the 24 that did (RPBE in 4, and rev-vdW-DF2 in 2 if every adsorbate crowds every other), and wrongly in 3 of the 11 that didn't. It was off by 78 K (16%; +58 K) in 18 lowest reported temperatures of growth, against 47 K for guessing, and by 267 K (50%; +255 K) in 8 of decomposition, or 126 K (24%; +37 K) with graphite, against 86 K. Temperatures outside 50 to 650 °C count as those ends, and without graphite 9 of the 15 precursors didn't decompose below 650 °C. Most of the processes that grew the metal burn the ligands of Ru, Rh or Ir, and none confirms the model's growth from a chloride, or of a silicide or an aluminide.", "The model also missed our pass mark on published processes for Co, Cu, Ni, Pt, W and four nitrides, with no silicide or aluminide among them. They were listed beforehand, but the model was then changed after runs on closely related cycles, and a few weren't calculated. In rev-vdW-DF2 it grew the metal in 13 of 15 that did (7 if every adsorbate crowds every other, and 4 in RPBE), though two of those were only a Cu precursor's own decomposition. The count stayed at 13 until more of nitrogen's steps were added, which made it 14, but that came after these results had been seen, so the gain is no test. It grew the metal in just 2 of 12 more that had been set aside as poorer tests. It grew a conducting nitride in 2 of 10 that did, and only from 450 °C. Of 28 that gave an oxide, another nitride or nothing, it wrongly grew the conductor in 11 (4 with that crowding), and nothing in 14. With O₂ or O₃ as the only co-reactant, all 12 processes of Co, Cu, Ni and W really gave oxides, but it gave the metal in 7. It was off by a mean 122 K (23% of the absolute temperature; +89 K with its sign) in 11 lowest reported temperatures of growth, most of all on the nitrides, against 79 K for guessing their median. In 11 temperatures of decomposition, many only bounds and none on Cu or Ni, it was off by 264 K (51%; +264 K), or 135 K (26%; +84 K) with graphite, against 66 K. Those figures count as 650 °C the 2 that didn't grow below that, and the 7 that didn't decompose (1 with graphite).", "Against the tabulated enthalpies of 26 whole reactions of 12 precursors (halides, carbonyls and RuO₄), for each molecule of precursor, the mean absolute error was 1.57 eV (47% of the mean size) in rev-vdW-DF2, 1.59 (47%) in r²SCAN+rVV10, 1.94 (57%) in optB88-vdW and 1.76 (52%) in RPBE. Every one was too far uphill in every method, so the methods' spread doesn't show this error. VASP repeated three of them in all but RPBE, and was a further 0.05 to 0.36 eV uphill (2% to 13% of the error). In rev-vdW-DF2, 93 differences between them of over 0.3 eV (5.1 on average) were 15% off, and 95% had the right sign. So rev-vdW-DF2 missed our pass mark (0.5 eV and 15%). For 3 that burn two precursors' ligands, the mean absolute error was 5.53 eV (8.9% of the mean size) in rev-vdW-DF2, 4.46 (7.1%) in r²SCAN+rVV10, 5.67 (9.1%) in optB88-vdW and 4.88 (7.8%) in RPBE. So rev-vdW-DF2 missed our pass mark (the same).", "Against 15 barriers of small molecules on Ru, Rh, Ir and NiAl, derived from measurements (three are those of functionals that match molecular beams, one of them RPBE), the mean absolute error was 0.41 eV (46% of the mean size) in rev-vdW-DF2, 0.50 (55%) in r²SCAN+rVV10, 0.35 (39%) in optB88-vdW and 0.16 (18%) in RPBE. On average rev-vdW-DF2 put the 7 from the gas 0.56 eV (77%) too low, the 5 splittings on the surface 0.29 eV (31%) too low and the 3 recombinations 0.28 eV (22%) too high. In rev-vdW-DF2, 29 differences between them of over 0.2 eV (0.87 on average) were 58% off, and 86% had the right sign. So rev-vdW-DF2 missed our pass mark (0.2 eV and 25%, with differences under 50% off and 85% right in sign). RPBE met it. Trends between faces are barely tested. No measured case had a halogen, a precursor or a large ligand, or was on Mo or a silicide.", "Against 9 binding energies of H, O and small molecules on Ru, Rh and Ir, derived from measurements, the mean absolute error was 0.33 eV (29% of the mean size) in rev-vdW-DF2, 0.49 (43%) in r²SCAN+rVV10, 0.33 (29%) in optB88-vdW and 0.29 (25%) in RPBE. In rev-vdW-DF2, all of them were too strong. RPBE's error is mostly that of NH₃ and two alkanes, which it binds too weakly or not at all. In rev-vdW-DF2, 7 differences between them of over 0.2 eV (0.61 on average) were 25% off, and 100% had the right sign. So rev-vdW-DF2 missed our pass mark (0.2 eV and 25%, with differences under 50% off and 85% right in sign). Trends between faces are barely tested. No measured case had a halogen, a precursor or a large ligand, or was on Mo or a compound."], "this_network": {"fragments": 90, "steps": {"with a saddle": 113, "with an estimated top": 3, "dropped, since a fragment of theirs falls apart by itself": 3, "left out for want of a value": 1}, "layers": 13, "left_out": ["NH3* + I* → NH2* + HI*"]}, "how_steps_are_given": "Each functional's list is the reaction energy and the barrier (electronic, in eV), and log10 of the rate constant per second at 200, 300 and 400 °C. All are for the bare face, and count from reactants that lie apart, so crowding changes them. A rate is the constant times each reactant's coverage, and a landing's is for one site at its dose's pressure. The bonds and the prefactor are rev-vdW-DF2's, and the prefactor goes with the electronic barrier at 300 °C. The lists of fastest steps rank only scissions, chosen transfers and desorption, and not additions or most other reverse steps, which may be faster.", "cycle": {"simulation": "rev-vdW-DF2's at 325 °C", "outcome": "self-limited growth", "its last cycle's balance for each Ni atom, to two figures, without traces but with side reactions, which an endless supply of gas can make huge": "Ni(iPr-dad)2(g) + 0.15 CH3CH2I(g) + 2.1 H2(g) → Ni(s) + 0.4 CH3CHCH2(g) + 3.3 C2H4(g) + 0.1 C2H2(g) + 4 HCN(g) + 0.056 I2(g) + 4.2 CH4(g)", "route": "One closed route along that cycle's net flows, for one unit of Ni. Others run beside it, so its net reaction needn't be the balance. On balance this route takes up no CH3CH2I.", "net": {"reaction": "Ni(iPr-dad)2(g) + 2 H2(g) → Ni(s) + 4 C2H4(g) + 4 HCN(g) + 4 CH4(g)", "electronic energy, and free energy at 200, 300 and 400 °C with each gas at 1 bar, in eV": {"rev-vdW-DF2": [6.51, -1.33, -2.84, -4.32], "r²SCAN+rVV10": [6.93, -0.92, -2.42, -3.9], "optB88-vdW": [6.24, -1.6, -3.1, -4.59], "RPBE": [3.01, -4.84, -6.34, -7.82]}, "agreement": "The functionals agree on the sign at 300 °C, where they differ by up to 3.92 eV, or 107% of its mean size.", "by_other_methods": {"about": "Enthalpy at 298 K, partly from measurement. The gases and the solid's free atoms are in each method, in Gaussians, with rev-vdW-DF2's vibrations. The atoms condense by their elements' measured enthalpies of sublimation (CRC Handbook, 2000), and a compound forms from its elements in rev-vdW-DF2. It has no spin–orbit coupling, whose lowering of a heavy atom would put deposition further downhill. No rate or simulation uses it. Against the tabulated enthalpies of 12 reductions of gaseous halides and oxides by H₂, the mean absolute error was 0.46 eV (20% of the mean size) in ωB97M-V, 0.55 (23%) in ωB97M(2) and 0.35 (15%) in CCSD(T). So ωB97M-V missed our pass mark (0.5 eV and 15%). On the 26 reactions by which the slabs' methods were checked, the mean absolute error was 0.72 eV (21% of the mean size) in ωB97M-V, 0.85 (25%) in ωB97M(2) and 0.32 (9.4%) in CCSD(T). On the 3 that burn ligands, the mean absolute error was 1.68 eV (2.7% of the mean size) in ωB97M-V, 1.68 (2.7%) in ωB97M(2) and 0.32 (2.1%) in CCSD(T) (on the 1 that gave a value). No scored case had Rh or Ir. The double hybrid ωB97M(2) can break down on Ni and Co complexes: it gives 4.0 eV for Ni(CO)4 → Ni + 4 CO, over twice CCSD(T)'s 1.9. No scored case had Co.", "enthalpy_at_25_°C_eV": {"ωB97M-V": 4.46, "ωB97M(2)": 4.73}}}, "doses": [{"dose": "Ni(iPr-dad)2", "sum": "Ni(iPr-dad)2(g) → Ni(s) + 4 CCHNCC* + 14 H2(g)", "steps": [{"step": "Ni(iPr-dad)2(g) → Ni(iPr-dad)2*", "rev-vdW-DF2": [-2.99, 0.0, 3.6, 3.6, 3.6], "r²SCAN+rVV10": [-3.67, 0.0, 3.6, 3.6, 3.6], "optB88-vdW": [-3.04, 0.0, 3.6, 3.6, 3.6], "RPBE": [1.14, 1.14, -17.4, -15.3, -13.7]}, {"step": "Ni(iPr-dad)2* → Ni(CH3CH(CH3)NCHCHNC(CH3)CH3)(iPr-dad)* + H*", "rev-vdW-DF2": [-0.85, 0.75, 7.4, 8.5, 9.3], "r²SCAN+rVV10": [-0.99, 0.53, 9.7, 10.5, 11.0], "optB88-vdW": [-0.72, 0.81, 6.8, 8.0, 8.9], "RPBE": [-0.58, 0.92, 5.6, 7.1, 8.1], "bonds_at_the_saddle": "C–H 1.44 Å", "log10_prefactor": 15.1}, {"step": "Ni(CH3CH(CH3)NCHCHNC(CH3)CH3)(iPr-dad)* → Ni(iPr-dad)* + CH3CH(CH3)NCHCHNC(CH3)CH3*", "rev-vdW-DF2": [-0.05, 1.17, 0.6, 2.8, 4.3], "r²SCAN+rVV10": [0.11, 1.28, -0.6, 1.8, 3.5], "optB88-vdW": [-0.07, 1.09, 1.4, 3.4, 4.9], "RPBE": [-0.7, 1.0, 2.4, 4.3, 5.6], "bonds_at_the_saddle": "Ni–N 2.72 Å", "log10_prefactor": 13.0}, {"step": "Ni(iPr-dad)* → Ni(CH3CH(CH3)NCHCHNC(CH3)CH3)* + H*", "rev-vdW-DF2": [-0.03, 0.56, 8.7, 9.5, 10.0], "r²SCAN+rVV10": [-0.18, 0.53, 9.0, 9.7, 10.3], "optB88-vdW": [0.06, 0.64, 7.8, 8.8, 9.4], "RPBE": [0.08, 0.83, 5.9, 7.1, 8.0], "bonds_at_the_saddle": "C–H 1.60 Å", "log10_prefactor": 14.4}, {"step": "Ni(CH3CH(CH3)NCHCHNC(CH3)CH3)* → Ni* + CH3CH(CH3)NCHCHNC(CH3)CH3*", "note": "Its top is the highest of several saddles.", "rev-vdW-DF2": [0.25, 0.75, 3.7, 5.1, 6.0], "r²SCAN+rVV10": [0.34, 0.92, 1.9, 3.6, 4.7], "optB88-vdW": [0.26, 0.77, 3.5, 4.9, 5.8], "RPBE": [0.25, 1.11, -0.1, 1.9, 3.3], "bonds_at_the_saddle": "Ni–N 2.78 Å", "log10_prefactor": 11.6}, {"step": "CH3CH(CH3)NCHCHNC(CH3)CH3* → CH3CH(CH3)NCHCNC(CH3)CH3* + H*", "times": "2", "rev-vdW-DF2": [-0.22, 0.41, 10.3, 10.8, 11.2], "r²SCAN+rVV10": [-0.22, 0.44, 9.9, 10.6, 11.0], "optB88-vdW": [-0.17, 0.49, 9.4, 10.1, 10.6], "RPBE": [-0.21, 0.43, 10.0, 10.6, 11.0], "bonds_at_the_saddle": "C–H 1.64 Å", "log10_prefactor": 14.4}, {"step": "CH3CH(CH3)NCHCNC(CH3)CH3* → CH3CH(CH3)NCHCNC(CH2)CH3* + H*", "times": "2", "rev-vdW-DF2": [0.05, 0.81, 5.0, 6.2, 7.1], "r²SCAN+rVV10": [0.0, 0.81, 5.0, 6.2, 7.0], "optB88-vdW": [0.2, 0.92, 3.8, 5.2, 6.2], "RPBE": [0.59, 1.24, 0.4, 2.4, 3.9], "bonds_at_the_saddle": "C–H 1.42 Å", "log10_prefactor": 13.3}, {"step": "CH3CH(CH3)NCHCNC(CH2)CH3* → CH3CH(CH3)NCHCNC(CH2)CH2* + H*", "times": "2", "rev-vdW-DF2": [-0.13, 0.54, 8.2, 9.0, 9.5], "r²SCAN+rVV10": [-0.1, 0.6, 7.6, 8.5, 9.1], "optB88-vdW": [-0.12, 0.58, 7.8, 8.6, 9.3], "RPBE": [0.02, 0.66, 6.9, 7.9, 8.7], "bonds_at_the_saddle": "C–H 1.44 Å", "log10_prefactor": 13.7}, {"step": "CH3CH(CH3)NCHCNC(CH2)CH2* → CH3CH(CH2)NCHCNC(CH2)CH2* + H*", "times": "2", "rev-vdW-DF2": [0.15, 0.79, 5.8, 6.9, 7.8], "r²SCAN+rVV10": [0.02, 0.78, 5.9, 7.1, 7.9], "optB88-vdW": [0.26, 0.89, 4.7, 6.1, 7.1], "RPBE": [0.53, 1.08, 2.7, 4.4, 5.6], "bonds_at_the_saddle": "C–H 1.59 Å", "log10_prefactor": 13.9}, {"step": "CH3CH(CH2)NCHCNC(CH2)CH2* → CH3CH(CH)NCHCNC(CH2)CH2* + H*", "times": "2", "rev-vdW-DF2": [-0.18, 0.42, 9.9, 10.5, 11.0], "r²SCAN+rVV10": [-0.12, 0.44, 9.8, 10.4, 10.9], "optB88-vdW": [-0.11, 0.5, 9.1, 9.8, 10.4], "RPBE": [-0.08, 0.5, 9.1, 9.8, 10.4], "bonds_at_the_saddle": "C–H 1.68 Å", "log10_prefactor": 14.3}, {"step": "CH3CH(CH)NCHCNC(CH2)CH2* → CH3CH(C)NCHCNC(CH2)CH2* + H*", "times": "2", "rev-vdW-DF2": [-0.14, 0.58, 8.1, 9.0, 9.6], "r²SCAN+rVV10": [0.04, 0.78, 6.0, 7.2, 8.1], "optB88-vdW": [-0.13, 0.63, 7.6, 8.6, 9.2], "RPBE": [-0.16, 0.59, 8.1, 9.0, 9.6], "bonds_at_the_saddle": "C–H 1.49 Å", "log10_prefactor": 14.1}, {"step": "CH3CH(C)NCHCNC(CH2)CH2* → CH3CH(C)NCHCNC(CH)CH2* + H*", "times": "2", "rev-vdW-DF2": [0.43, 1.08, 3.6, 5.4, 6.6], "r²SCAN+rVV10": [1.2, 2.4, 4.3, 5.7], "optB88-vdW": [0.57, 1.23, 2.0, 4.0, 5.5], "RPBE": [0.61, 1.3, 1.3, 3.5, 5.0], "bonds_at_the_saddle": "C–H 1.83 Å", "log10_prefactor": 14.9}, {"step": "CH3CH(C)NCHCNC(CH)CH2* → CH3CH(C)NCHCNCCH2* + CH*", "times": "2", "rev-vdW-DF2": [0.21, 0.43, 8.5, 9.3, 9.8], "r²SCAN+rVV10": [0.34, 0.48, 8.0, 8.9, 9.5], "optB88-vdW": [0.14, 0.44, 8.4, 9.2, 9.8], "RPBE": [0.12, 0.43, 8.5, 9.3, 9.8], "bonds_at_the_saddle": "C–C 1.93 Å", "log10_prefactor": 13.1}, {"step": "CH3CH(C)NCHCNCCH2* → CH3CH(C)NCHCNCCH* + H*", "times": "2", "rev-vdW-DF2": [-0.12, 0.64, 7.6, 8.6, 9.3], "r²SCAN+rVV10": [-0.1, 0.65, 7.5, 8.6, 9.3], "optB88-vdW": [-0.12, 0.66, 7.3, 8.4, 9.2], "RPBE": [-0.18, 0.57, 8.3, 9.2, 9.9], "bonds_at_the_saddle": "C–H 1.65 Å", "log10_prefactor": 14.3}, {"step": "CH3CH(C)NCHCNCCH* → CH3CH(C)NCHCNC* + CH*", "times": "2", "rev-vdW-DF2": [-0.23, 0.86, 3.8, 5.3, 6.4], "r²SCAN+rVV10": [-0.18, 0.9, 3.4, 5.0, 6.1], "optB88-vdW": [-0.17, 0.87, 3.7, 5.2, 6.3], "RPBE": [-0.11, 0.86, 3.8, 5.3, 6.4], "bonds_at_the_saddle": "C–C 2.08 Å", "log10_prefactor": 12.9}, {"step": "CH3CH(C)NCHCNC* → CH3CH(C)NCHC* + CN*", "times": "2", "rev-vdW-DF2": [-0.28, 0.64, 6.8, 8.0, 8.8], "r²SCAN+rVV10": [-0.4, 0.6, 7.3, 8.4, 9.1], "optB88-vdW": [-0.3, 0.61, 7.1, 8.2, 9.0], "RPBE": [-0.54, 0.57, 7.6, 8.6, 9.3], "bonds_at_the_saddle": "N–C 1.89 Å", "log10_prefactor": 13.6}, {"step": "CH3CH(C)NCHC* → CH3C(C)NCHC* + H*", "times": "2", "rev-vdW-DF2": [-0.48, 0.55, 8.9, 9.7, 10.3], "r²SCAN+rVV10": [-0.54, 0.48, 9.6, 10.2, 10.7], "optB88-vdW": [-0.44, 0.62, 8.2, 9.1, 9.7], "RPBE": [-0.44, 0.72, 7.1, 8.2, 8.9], "bonds_at_the_saddle": "C–H 1.52 Å", "log10_prefactor": 14.5}, {"step": "CH3C(C)NCHC* → CH2C(C)NCHC* + H*", "times": "2", "rev-vdW-DF2": [0.56, 1.25, 0.3, 2.3, 3.8], "r²SCAN+rVV10": [0.56, 1.39, -1.2, 1.1, 2.7], "optB88-vdW": [0.71, 1.37, -1.0, 1.3, 2.9], "RPBE": [1.1, 1.68, -4.4, -1.5, 0.5], "bonds_at_the_saddle": "C–H 1.56 Å", "log10_prefactor": 13.3}, {"step": "CH2C(C)NCHC* → CHC(C)NCHC* + H*", "times": "2", "rev-vdW-DF2": [0.08, 0.65, 7.5, 8.5, 9.3], "r²SCAN+rVV10": [0.18, 0.73, 6.7, 7.9, 8.7], "optB88-vdW": [0.12, 0.7, 7.0, 8.1, 8.9], "RPBE": [0.17, 0.75, 6.5, 7.7, 8.6], "bonds_at_the_saddle": "C–H 1.78 Å", "log10_prefactor": 14.3}, {"step": "CHC(C)NCHC* → CCHNCC* + CH*", "times": "2", "rev-vdW-DF2": [-0.17, 0.68, 6.4, 7.6, 8.5], "r²SCAN+rVV10": [-0.18, 0.71, 6.0, 7.3, 8.2], "optB88-vdW": [-0.21, 0.69, 6.3, 7.5, 8.4], "RPBE": [-0.27, 0.69, 6.3, 7.5, 8.4], "bonds_at_the_saddle": "C–C 1.94 Å", "log10_prefactor": 13.6}, {"step": "CH* → C* + H*", "times": "2", "rev-vdW-DF2": [0.43, 1.3, 0.7, 3.0, 4.5], "r²SCAN+rVV10": [0.42, 1.27, 1.0, 3.2, 4.7], "optB88-vdW": [0.48, 1.36, 0.1, 2.5, 4.1], "RPBE": [0.58, 1.43, -0.7, 1.8, 3.5], "bonds_at_the_saddle": "C–H 1.73 Å", "log10_prefactor": 14.4}, {"step": "2 CH* → C2H2*", "times": "2", "rev-vdW-DF2": [-0.32, 0.75, 5.0, 6.5, 7.4], "r²SCAN+rVV10": [-0.52, 0.66, 6.0, 7.3, 8.1], "optB88-vdW": [-0.28, 0.78, 4.6, 6.1, 7.2], "RPBE": [-0.31, 0.78, 4.7, 6.2, 7.2], "bonds_at_the_saddle": "C–C 1.90 Å", "log10_prefactor": 13.0}, {"step": "C2H2* → CHC* + H*", "times": "2", "rev-vdW-DF2": [0.31, 1.13, 2.9, 4.8, 6.1], "r²SCAN+rVV10": [1.13, 2.9, 4.8, 6.2], "optB88-vdW": [0.34, 1.17, 2.4, 4.4, 5.8], "RPBE": [0.39, 1.24, 1.7, 3.9, 5.3], "bonds_at_the_saddle": "C–H 1.77 Å", "log10_prefactor": 14.7}, {"step": "CHC* + CN* → CCHNC*", "times": "2", "rev-vdW-DF2": [0.03, 1.16, 0.7, 2.8, 4.4], "r²SCAN+rVV10": [0.44, 1.38, -1.6, 0.9, 2.7], "optB88-vdW": [-0.02, 1.08, 1.6, 3.6, 5.0], "RPBE": [-0.2, 1.06, 1.8, 3.8, 5.2], "bonds_at_the_saddle": "C–N 2.03 Å", "log10_prefactor": 13.0}, {"step": "CCHNC* + C* → CCHNCC*", "times": "2", "rev-vdW-DF2": [-0.31, 1.0, 2.5, 4.4, 5.7], "r²SCAN+rVV10": [-0.44, 0.93, 3.3, 5.0, 6.2], "optB88-vdW": [-0.34, 1.03, 2.2, 4.1, 5.5], "RPBE": [-0.43, 1.0, 2.6, 4.4, 5.7], "bonds_at_the_saddle": "C–C 1.98 Å", "log10_prefactor": 13.2}, {"step": "2 H* → H2*, with no saddle by assumption", "times": "14", "note": "Many starts of H2* fell apart as they relaxed on the learned potential PET-MAD, so the simulation lets it split and rejoin with no saddle, beside any path that has one. DFT didn't test that.", "reaction_energy_eV": {"rev-vdW-DF2": 0.82, "r²SCAN+rVV10": 0.85, "optB88-vdW": 0.79, "RPBE": 0.76}}, {"step": "H2* → H2(g)", "times": "14", "rev-vdW-DF2": [0.26, 0.26, 11.8, 12.2, 12.4], "r²SCAN+rVV10": [0.35, 0.35, 10.9, 11.4, 11.7], "optB88-vdW": [0.2, 0.2, 12.5, 12.7, 12.9], "RPBE": [0.0, 0.0, 13.0, 13.1, 13.1], "log10_prefactor": 14.4}, {"step": "Ni* → Ni(s)", "reaction_energy_eV": {"rev-vdW-DF2": -1.17, "r²SCAN+rVV10": -1.26, "optB88-vdW": -1.11, "RPBE": -1.05}}]}, {"dose": "H2", "sum": "4 CCHNCC* + 16 H2(g) → 4 C2H4(g) + 4 HCN(g) + 4 CH4(g)", "steps": [{"step": "CCHNCC* → CCHNC* + C*", "times": "4", "rev-vdW-DF2": [0.31, 1.31, -0.9, 1.5, 3.2], "r²SCAN+rVV10": [0.44, 1.37, -1.5, 1.0, 2.7], "optB88-vdW": [0.34, 1.37, -1.6, 0.9, 2.7], "RPBE": [0.43, 1.43, -2.2, 0.4, 2.3], "bonds_at_the_saddle": "C–C 1.98 Å", "log10_prefactor": 13.0}, {"step": "CCHNC* → CHC* + CN*", "times": "4", "rev-vdW-DF2": [-0.03, 1.13, 2.2, 4.2, 5.7], "r²SCAN+rVV10": [-0.44, 0.94, 4.2, 5.9, 7.1], "optB88-vdW": [0.02, 1.1, 2.6, 4.5, 5.9], "RPBE": [0.2, 1.25, 0.9, 3.2, 4.8], "bonds_at_the_saddle": "C–N 2.03 Å", "log10_prefactor": 14.2}, {"step": "H2(g) → H2*", "times": "16", "rev-vdW-DF2": [-0.26, 0.0, 5.8, 5.7, 5.7], "r²SCAN+rVV10": [-0.35, 0.0, 5.8, 5.7, 5.7], "optB88-vdW": [-0.2, 0.0, 5.8, 5.7, 5.7], "RPBE": [0.0, 0.0, 4.2, 4.4, 4.5]}, {"step": "H2* → 2 H*, with no saddle by assumption", "times": "16", "note": "Many starts of H2* fell apart as they relaxed on the learned potential PET-MAD, so the simulation lets it split and rejoin with no saddle, beside any path that has one. DFT didn't test that.", "reaction_energy_eV": {"rev-vdW-DF2": -0.82, "r²SCAN+rVV10": -0.85, "optB88-vdW": -0.79, "RPBE": -0.76}}, {"step": "CHC* + H* → C2H2*", "times": "4", "rev-vdW-DF2": [-0.31, 0.82, 5.1, 6.6, 7.7], "r²SCAN+rVV10": [0.84, 4.9, 6.5, 7.6], "optB88-vdW": [-0.34, 0.83, 4.9, 6.5, 7.6], "RPBE": [-0.39, 0.85, 4.8, 6.3, 7.5], "bonds_at_the_saddle": "C–H 1.77 Å", "log10_prefactor": 13.8}, {"step": "C2H2* + H* → CH2CH*", "times": "4", "rev-vdW-DF2": [0.68, 0.93, 3.0, 4.7, 6.0], "r²SCAN+rVV10": [0.66, 0.91, 3.1, 4.8, 6.0], "optB88-vdW": [0.59, 0.93, 3.0, 4.7, 6.0], "RPBE": [0.53, 0.88, 3.4, 5.1, 6.3], "bonds_at_the_saddle": "C–H 1.27 Å", "log10_prefactor": 12.9}, {"step": "CH2CH* + H* → C2H4*", "times": "4", "rev-vdW-DF2": [-0.02, 0.58, 7.2, 8.3, 9.1], "r²SCAN+rVV10": [-0.04, 0.58, 7.2, 8.4, 9.1], "optB88-vdW": [-0.08, 0.58, 7.1, 8.3, 9.1], "RPBE": [-0.13, 0.57, 7.3, 8.4, 9.2], "bonds_at_the_saddle": "C–H 1.75 Å", "log10_prefactor": 13.4}, {"step": "C2H4* → C2H4(g)", "times": "4", "rev-vdW-DF2": [1.1, 1.1, 5.0, 7.0, 8.3], "r²SCAN+rVV10": [1.29, 1.29, 3.0, 5.3, 6.9], "optB88-vdW": [1.01, 1.01, 5.9, 7.8, 9.0], "RPBE": [0.24, 0.24, 13.0, 13.1, 13.1], "log10_prefactor": 16.7}, {"step": "CN* + H* → HCN*", "times": "4", "rev-vdW-DF2": [-0.07, 1.0, 3.3, 5.2, 6.5], "r²SCAN+rVV10": [0.06, 1.1, 2.3, 4.3, 5.7], "optB88-vdW": [-0.07, 1.02, 3.1, 5.0, 6.3], "RPBE": [-0.09, 1.0, 3.3, 5.2, 6.5], "bonds_at_the_saddle": "C–H 1.66 Å", "log10_prefactor": 13.9}, {"step": "HCN* → HCN(g)", "times": "4", "rev-vdW-DF2": [1.7, 1.7, -0.9, 2.2, 4.3], "r²SCAN+rVV10": [1.92, 1.92, -3.2, 0.3, 2.7], "optB88-vdW": [1.55, 1.55, 0.7, 3.5, 5.4], "RPBE": [0.83, 0.83, 8.3, 9.8, 10.8], "log10_prefactor": 17.1}, {"step": "C* + H* → CH*", "times": "4", "rev-vdW-DF2": [-0.43, 0.87, 4.6, 6.2, 7.3], "r²SCAN+rVV10": [-0.42, 0.85, 4.8, 6.3, 7.5], "optB88-vdW": [-0.48, 0.88, 4.5, 6.1, 7.3], "RPBE": [-0.58, 0.85, 4.7, 6.3, 7.4], "bonds_at_the_saddle": "C–H 1.73 Å", "log10_prefactor": 13.8}, {"step": "CH* + H* → CH2*", "times": "4", "rev-vdW-DF2": [0.38, 0.66, 6.4, 7.7, 8.6], "r²SCAN+rVV10": [0.65, 6.6, 7.9, 8.7], "optB88-vdW": [0.36, 0.67, 6.3, 7.6, 8.5], "RPBE": [0.33, 0.65, 6.6, 7.9, 8.7], "bonds_at_the_saddle": "C–H 1.67 Å", "log10_prefactor": 13.6}, {"step": "CH2* + H* → CH3*", "times": "4", "rev-vdW-DF2": [-0.02, 0.63, 6.8, 8.0, 8.9], "r²SCAN+rVV10": [-0.12, 0.62, 6.9, 8.1, 8.9], "optB88-vdW": [-0.07, 0.63, 6.8, 8.0, 8.9], "RPBE": [-0.12, 0.61, 7.0, 8.2, 9.0], "bonds_at_the_saddle": "C–H 1.74 Å", "log10_prefactor": 13.5}, {"step": "CH3* + H* → CH4*", "times": "4", "rev-vdW-DF2": [0.14, 0.92, 4.3, 6.1, 7.4], "r²SCAN+rVV10": [0.25, 1.09, 2.4, 4.6, 6.1], "optB88-vdW": [-0.02, 0.85, 5.0, 6.7, 7.9], "RPBE": [-0.42, 0.72, 6.4, 7.8, 8.9], "bonds_at_the_saddle": "C–H 1.56 Å", "log10_prefactor": 14.1}, {"step": "CH4* → CH4(g)", "times": "4", "rev-vdW-DF2": [0.13, 0.13, 11.5, 11.5, 11.5], "r²SCAN+rVV10": [0.16, 0.16, 11.1, 11.2, 11.3], "optB88-vdW": [0.17, 0.17, 11.0, 11.1, 11.2], "RPBE": [-0.08, 0.0, 13.0, 13.1, 13.0], "log10_prefactor": 12.7}]}]}, "competing_reactions": {"fastest_steps_of_each_reactant_and_ligand": {"Ni(iPr-dad)2*": [{"step": "Ni(iPr-dad)2* → Ni(CH3CH(CH3)NCHCHNC(CH3)CH3)(iPr-dad)* + H*", "values": "as above"}, {"step": "Ni(iPr-dad)2* → Ni(iPr-dad)* + iPr-dad*", "note": "Its top is the highest of several saddles.", "rev-vdW-DF2": [-0.73, 1.77, -3.8, -0.5, 1.8], "r²SCAN+rVV10": [-0.8, 1.74, -3.4, -0.2, 2.0], "optB88-vdW": [-0.66, 1.66, -2.6, 0.4, 2.6], "RPBE": [-1.09, 1.22, 2.1, 4.3, 5.9], "bonds_at_the_saddle": "Ni–N 2.81 Å", "log10_prefactor": 15.1}, {"step": "Ni(iPr-dad)2* → Ni(iPr-dad)2(g)", "rev-vdW-DF2": [2.99, 2.99, -9.9, -4.3, -0.5], "r²SCAN+rVV10": [3.67, 3.67, -17.2, -10.4, -5.6], "optB88-vdW": [3.04, 3.04, -10.5, -4.8, -0.8], "RPBE": [-1.14, 0.0, 13.0, 13.1, 13.1], "log10_prefactor": 21.9}], "CH3CH2I*": [{"step": "CH3CH2I* → CH3CH* + H* + I*", "note": "Its top isn't a converged saddle, but is held where a learned potential's was. In DFT further bonds parted beyond its top. No minimum was found for CH3CHI*, whose pieces stand for it.", "rev-vdW-DF2": [-1.4, 8.9, 9.4, 9.7], "r²SCAN+rVV10": [-1.62, 0.25, 9.3, 9.7, 9.9], "optB88-vdW": [-1.26, 0.33, 8.5, 9.0, 9.4], "RPBE": [-0.99, 6.5, 7.4, 8.0], "log10_prefactor": 11.9}, {"step": "CH3CH2I* → C2H5* + I*", "note": "Its top isn't a converged saddle, but is held where a learned potential's was.", "rev-vdW-DF2": [-1.13, 7.9, 8.8, 9.4], "r²SCAN+rVV10": [-1.47, 0.41, 9.0, 9.6, 10.1], "optB88-vdW": [-1.04, 0.54, 7.6, 8.5, 9.1], "RPBE": [-0.8, 0.75, 5.4, 6.7, 7.6], "log10_prefactor": 13.2}, {"step": "CH3CH2I* → CH3CH2I(g)", "rev-vdW-DF2": [1.1, 1.1, 4.9, 6.8, 8.1], "r²SCAN+rVV10": [1.18, 1.18, 4.0, 6.1, 7.5], "optB88-vdW": [1.11, 1.11, 4.8, 6.7, 8.0], "RPBE": [0.15, 0.15, 13.0, 13.1, 13.1], "log10_prefactor": 16.5}], "H2*": [{"step": "H2* → 2 H*", "rev-vdW-DF2": [-0.82, 0.07, 13.0, 13.1, 13.1], "r²SCAN+rVV10": [-0.85, 0.07, 13.0, 13.1, 13.1], "optB88-vdW": [-0.79, 0.1, 12.8, 12.9, 12.9], "RPBE": [-0.76, 0.09, 12.9, 13.0, 13.0], "bonds_at_the_saddle": "H–H 1.13 Å", "log10_prefactor": 13.7}, {"step": "H2* → H2(g)", "values": "as above"}], "iPr-dad*": [{"step": "iPr-dad* → 2 CH3CH(CH3)NCH*", "rev-vdW-DF2": [-0.11, 0.45, 8.7, 9.5, 10.1], "r²SCAN+rVV10": [0.08, 0.59, 7.3, 8.3, 9.1], "optB88-vdW": [-0.09, 8.2, 9.1, 9.7], "RPBE": [-0.33, 0.44, 8.9, 9.6, 10.2], "bonds_at_the_saddle": "C–C 1.88 Å", "log10_prefactor": 13.5}, {"step": "iPr-dad* → CH3CH(CH3)NCHCHNC(CH3)CH3* + H*", "rev-vdW-DF2": [-0.17, 0.73, 6.7, 7.8, 8.5], "r²SCAN+rVV10": [-0.09, 0.8, 5.9, 7.2, 8.0], "optB88-vdW": [-0.14, 0.82, 5.7, 7.0, 7.8], "RPBE": [-0.19, 0.98, 4.0, 5.6, 6.7], "bonds_at_the_saddle": "C–H 1.54 Å", "log10_prefactor": 14.2}, {"step": "iPr-dad* → iPr-dad(g)", "rev-vdW-DF2": [2.66, 2.66, -8.1, -3.2, 0.2], "r²SCAN+rVV10": [3.2, 3.2, -13.8, -8.0, -3.9], "optB88-vdW": [2.65, 2.65, -7.9, -3.1, 0.3], "RPBE": [0.09, 0.09, 13.0, 13.1, 13.1], "log10_prefactor": 20.2}]}, "the_precursor_alone": {"about": "One dose and purge of the precursor on the clean face at 400 °C, in rev-vdW-DF2's simulation.", "gases_given_off_less_taken_up_per_nm2": {"H2(g)": 15, "HCN(g)": 1.8, "Ni(iPr-dad)2(g)": -1.1}, "left_on_each_nm2": {"CCHNCC*": 2.8, "CHCC*": 1.6, "C2*": 0.31}, "one_of_its_routes": "Ni(iPr-dad)2(g) → Ni(s) + 2 CCHNCC* + 2 HCN(g) + 2 CHCC* + 13 H2(g)", "steps": [{"step": "Ni(iPr-dad)2(g) → Ni(iPr-dad)2*", "values": "as above"}, {"step": "Ni(iPr-dad)2* → Ni(CH3CH(CH3)NCHCHNC(CH3)CH3)(iPr-dad)* + H*", "values": "as above"}, {"step": "Ni(CH3CH(CH3)NCHCHNC(CH3)CH3)(iPr-dad)* → Ni(iPr-dad)* + CH3CH(CH3)NCHCHNC(CH3)CH3*", "values": "as above"}, {"step": "Ni(iPr-dad)* → Ni(CH3CH(CH3)NCHCHNC(CH3)CH3)* + H*", "values": "as above"}, {"step": "Ni(CH3CH(CH3)NCHCHNC(CH3)CH3)* → Ni* + CH3CH(CH3)NCHCHNC(CH3)CH3*", "values": "as above"}, {"step": "CH3CH(CH3)NCHCHNC(CH3)CH3* → CH3CH(CH3)NCHCNC(CH3)CH3* + H*", "times": "2", "values": "as above"}, {"step": "CH3CH(CH3)NCHCNC(CH3)CH3* → CH3CH(CH3)NCHCNC(CH2)CH3* + H*", "times": "2", "values": "as above"}, {"step": "CH3CH(CH3)NCHCNC(CH2)CH3* → CH3CH(CH3)NCHCNC(CH2)CH2* + H*", "times": "2", "values": "as above"}, {"step": "CH3CH(CH3)NCHCNC(CH2)CH2* → CH3CH(CH2)NCHCNC(CH2)CH2* + H*", "times": "2", "values": "as above"}, {"step": "CH3CH(CH2)NCHCNC(CH2)CH2* → CH3CH(CH)NCHCNC(CH2)CH2* + H*", "times": "2", "values": "as above"}, {"step": "CH3CH(CH)NCHCNC(CH2)CH2* → CH3CH(C)NCHCNC(CH2)CH2* + H*", "times": "2", "values": "as above"}, {"step": "CH3CH(C)NCHCNC(CH2)CH2* → CH3CH(C)NCHCNC(CH)CH2* + H*", "times": "2", "values": "as above"}, {"step": "CH3CH(C)NCHCNC(CH)CH2* → CH3CH(C)NCHCNCCH2* + CH*", "times": "2", "values": "as above"}, {"step": "CH3CH(C)NCHCNCCH2* → CH3CH(C)NCHCNCCH* + H*", "times": "2", "values": "as above"}, {"step": "CH3CH(C)NCHCNCCH* → CH3CH(C)NCHCNC* + CH*", "times": "2", "values": "as above"}, {"step": "CH3CH(C)NCHCNC* → CH3CH(C)NCHC* + CN*", "times": "2", "values": "as above"}, {"step": "CH3CH(C)NCHC* → CH3C(C)NCHC* + H*", "times": "2", "values": "as above"}, {"step": "CH3C(C)NCHC* → CH2C(C)NCHC* + H*", "times": "2", "values": "as above"}, {"step": "CH2C(C)NCHC* → CHC(C)NCHC* + H*", "times": "2", "values": "as above"}, {"step": "CHC(C)NCHC* → CCHNCC* + CH*", "times": "2", "values": "as above"}, {"step": "2 CH* → C2H2*", "times": "2", "values": "as above"}, {"step": "C2H2* → CHC* + H*", "times": "2", "values": "as above"}, {"step": "CHC* → C2* + H*", "times": "2", "rev-vdW-DF2": [1.3, 1.0, 3.1, 4.7], "r²SCAN+rVV10": [0.42, 1.28, 1.2, 3.3, 4.8], "optB88-vdW": [0.53, 1.35, 0.4, 2.6, 4.2], "RPBE": [0.57, 1.35, 0.4, 2.7, 4.3], "bonds_at_the_saddle": "C–H 1.46 Å", "log10_prefactor": 14.5}, {"step": "CN* + H* → HCN*", "times": "2", "values": "as above"}, {"step": "HCN* → HCN(g)", "times": "2", "values": "as above"}, {"step": "C2* + CH* → CHCC*", "times": "2", "rev-vdW-DF2": [-0.22, 0.92, 3.3, 5.0, 6.2], "r²SCAN+rVV10": [-0.19, 1.01, 2.4, 4.3, 5.6], "optB88-vdW": [-0.23, 0.95, 3.0, 4.8, 6.0], "RPBE": [-0.25, 0.96, 2.9, 4.7, 5.9], "bonds_at_the_saddle": "C–C 1.94 Å", "log10_prefactor": 13.1}, {"step": "2 H* → H2*, with no saddle by assumption", "times": "13", "values": "as above"}, {"step": "H2* → H2(g)", "times": "13", "values": "as above"}, {"step": "Ni* → Ni(s)", "values": "as above"}]}, "by_thermodynamics": {"about": "Each reactant's most favourable overall reaction by itself or with the film, whatever its rate, among the calculated solids and this network's gases, by rev-vdW-DF2's free energy at 300 °C.", "Ni(iPr-dad)2": {"reaction": "Ni(iPr-dad)2(g) → Ni(s) + 8 C(s) + 2 N2(g) + 8 CH4(g)", "electronic energy, and free energy at 200, 300 and 400 °C with each gas at 1 bar, in eV": {"rev-vdW-DF2": [-4.5, -11.27, -12.51, -13.73], "r²SCAN+rVV10": [-4.63, -11.39, -12.64, -13.86], "optB88-vdW": [-4.61, -11.37, -12.62, -13.84], "RPBE": [-6.03, -12.8, -14.04, -15.27]}, "agreement": "The functionals agree on the sign at 300 °C, where they differ by up to 1.53 eV, or 12% of its mean size."}, "CH3CH2I": {"reaction": "1/2 Ni(s) + CH3CH2I(g) → 1/2 NiI2(s) + 3/4 C(s) + 5/4 CH4(g)", "electronic energy, and free energy at 200, 300 and 400 °C with each gas at 1 bar, in eV": {"rev-vdW-DF2": [-1.06, -1.09, -1.09, -1.08], "r²SCAN+rVV10": [-1.4, -1.42, -1.42, -1.42], "optB88-vdW": [-1.18, -1.21, -1.21, -1.2], "RPBE": [-0.65, -0.67, -0.67, -0.67]}, "agreement": "The functionals agree on the sign at 300 °C, where they differ by up to 0.75 eV, or 68% of its mean size."}, "H2": "none"}, "decomposition_in_the_gas": {"method": "Single points in Gaussian bases in our DFT code, on PBE0-D3(BJ) structures, for the single steps that a search with the learned potential OrbMol-v2 found likeliest. Saddles have transition-state theory's rates, and bonds that break without one a ceiling, from rejoining at every collision. The rates are for 10 Pa of the vapour in 100 Pa of N2, and are forward ones alone, so less is lost where the products rejoin. Surfaces, chains and routes of several steps aren't counted, and can be far faster. Against 5 measured rates of silanes' and aluminium alkyls' eliminations at high pressure, the rates were off by a mean factor of 18.1 in ωB97M-V, 19.8 in PBE0-D3(BJ) and 86.0 in r²SCAN-D4. As free-energy barriers, in ωB97M-V, 8 differences between them of over 0.2 eV (0.68 on average) were 29% off, and 100% had the right sign. So ωB97M-V missed our pass mark (tenfold, with differences under 50% off and 85% right in sign). No transition metal's rate was checked, nor the slowing at low pressure. These rates aren't in the simulation.", "Ni(iPr-dad)2": {"fastest_at_400_°C": "Ni(iPr-dad)2 → Ni(iPr-dad) + iPr-dad", "doubts": ["Some of these results are doubtful; see the notes after them."], "log10 of a ceiling on the calculated channels' forward rate per second at 200, 300 and 400 °C": {"ωB97M-V": [-4.8, -0.2, 3.0], "PBE0-D3(BJ)": [-4.6, -0.4, 2.6], "r²SCAN-D4": [-3.1, 0.8, 3.5], "ωB97M(2)": [-3.0, 1.3, 4.3]}, "notes_on_the_results": {"doubts": ["The fastest channel, Ni(iPr-dad)2 → Ni(iPr-dad) + iPr-dad, needs a change of spin, so its real rate may be lower by many powers of ten."]}}, "CH3CH2I": {"fastest_at_400_°C": "CH3CH2I → C2H5 + I", "log10 of a ceiling on the calculated channels' forward rate per second at 200, 300 and 400 °C": {"ωB97M-V": [-9.1, -5.1, -2.4], "PBE0-D3(BJ)": [-9.4, -5.3, -2.5], "r²SCAN-D4": [-8.0, -4.2, -1.5], "ωB97M(2)": [-10.2, -6.0, -3.1], "CCSD(T)": [-10.0, -5.8, -3.0]}}, "H2": {"fastest_at_400_°C": "H2 → 2 H", "log10 of a ceiling on the calculated channels' forward rate per second at 200, 300 and 400 °C": {"ωB97M-V": [-39.8, -31.6, -25.8], "PBE0-D3(BJ)": [-38.0, -30.1, -24.5], "r²SCAN-D4": [-39.4, -31.3, -25.6], "ωB97M(2)": [-39.8, -31.6, -25.8], "CCSD(T)": [-40.2, -31.9, -26.1]}}}}, "simulated_growth": {"about": "Simulated every 25 °C. Growth is the metal's atoms a nm² in the last cycle, and counts from 0.15. It's unlimited, as in chemical vapour deposition, if it's over 30 or if a dose of the precursor by itself still deposits over a quarter as much after 200 to 1,900 s of it, on the shared steps, which lack any traps or routes that this cycle's add. That deposit may then still be changing, by tenfold or more. What one reactant deposits otherwise is named at about that share, and etching is a net loss of the metal. Such rates assume an endless supply of gas. Self-limited growth needn't be saturated, since the cycle may clear the residues that stop a reactant by itself. A window is where growth is self-limited, the metal's share of the deposit is within 9 at.% of the film's, the precursor doesn't go on depositing with its residues, and no foreign solid is named. One is named only if it's favoured at the end of every dose (in unlimited growth, of the precursor's), among the elements and the incomplete set of compounds, nearly all binary, that were calculated. The face also has to hold over one atom a nm² of each of its foreign elements, even if only in whole ligands, so a solid may be favoured within a window too. Of several, the one that gains most for each of its atoms is named, though another may be more stable. Where the cycles swing, and no solid passes that test in all of them, one that passes it in over half of them is named. All four functionals put every checked deposition from a halide, a carbonyl or RuO4 too far uphill, by about half of its enthalpy's mean size, so a lack of growth, or etching, may be false even where they agree.", "doubt": "The precursor's carbon has no sink in the model's main runs, so any that stays shuts the face, and limits the growth by assumption. A lack of deposition by the precursor alone, or a window's upper end, is therefore no sign that it's stable. In the other limit, if its carbon can also become graphite with no barrier, which may be too easy, the precursor alone first goes on depositing at 200 °C in rev-vdW-DF2. Only bare C atoms and chains become graphite, so any other fragments can jam the face, and delay that by over 100 K.", "rev-vdW-DF2": {"outcomes": {"50 to 175 °C": "no growth of Ni, with solid C favoured", "200 to 225 °C": "self-limited growth, with solid C favoured", "250 to 650 °C": "self-limited growth"}, "°C": [100, 150, 200, 250, 300, 350, 400], "Ni in a cycle": [0, 0, 0.17, 0.98, 1.1, 1.1, 1.1], "Ni from the precursor alone, with no sink for its carbon": [0.0089, 0, 0, 0, 0, 0, 0], "Ni from the precursor alone, if its residues can form solids, and its carbon graphite, with no barrier": [0.0089, 0, 0.21, 1.9, 13, 130, 950], "C left in broken ligands by its first dose": [8.4, 13, 18, 17, 17, 17, 16], "at_175_°C_where_the_cycles_give_no_growth": {"left_on_each_nm2": {"I*": 4.8, "CCHNCC*": 2.5, "CH3C(C)NCHC*": 0.84, "N*": 0.63}, "most_limiting_step": "CCHNCC* → CCHNC* + C*, in the dose and purge of H2. Its barrier on the bare face is 1.31 eV. Made ten times faster both ways, it raises the growth a few cycles later from 0.068 to 0.14, the most of 43 tried that pile up no residue. Over the last 20 of 200 more cycles the mean growth is 0.14 with that haste, and 0.068 without."}}, "r²SCAN+rVV10": {"outcomes": {"50 to 75 °C": "no growth of Ni", "100 to 175 °C": "no growth of Ni, with solid C favoured", "200 to 250 °C": "self-limited growth, with solid C favoured", "275 to 650 °C": "self-limited growth"}, "°C": [100, 150, 200, 250, 300, 350, 400], "Ni in a cycle": [0, 0, 0.2, 0.96, 1.3, 1.3, 1.2], "Ni from the precursor alone, with no sink for its carbon": [0, 0.013, 0, 0, 0, 0, 0], "Ni from the precursor alone, if its residues can form solids, and its carbon graphite, with no barrier": [0, 0.02, 0.08, 1.8, 4.5, 33, 230], "where_the_layer_swings_from_cycle_to_cycle_so_that_the_last_ones'_mean_is_given": "275 °C", "C left in broken ligands by its first dose": [8.3, 8.6, 14, 18, 18, 17, 16], "at_175_°C_where_the_cycles_give_no_growth": {"left_on_each_nm2": {"I*": 5.1, "CH3C(C)NCHC*": 2.2, "CCHNCC*": 1.5, "NH*": 0.42}, "most_limiting_step": "CH3C(C)NCHC* → CH2C(C)NCHC* + H*, in the dose and purge of CH3CH2I. Its barrier on the bare face is 1.39 eV. Made ten times faster both ways, it raises the growth a few cycles later from 0.04 to 0.067, the most of 55 tried that pile up no residue. Over the last 20 of 200 more cycles the mean growth is 0.073 with that haste, and 0.04 without."}}, "optB88-vdW": {"outcomes": {"50 to 200 °C": "no growth of Ni, with solid C favoured", "225 to 250 °C": "self-limited growth, with solid C favoured", "275 to 650 °C": "self-limited growth"}, "°C": [100, 150, 200, 250, 300, 350, 400], "Ni in a cycle": [0, 0, 0.1, 0.8, 1.1, 1.2, 1.2], "Ni from the precursor alone, with no sink for its carbon": [0, 0, 0, 0, 0, 0, 0], "Ni from the precursor alone, if its residues can form solids, and its carbon graphite, with no barrier": [0, 0, 0.044, 1.1, 4.4, 41, 320], "C left in broken ligands by its first dose": [9.2, 18, 18, 18, 18, 17, 17], "at_200_°C_where_the_cycles_give_no_growth": {"left_on_each_nm2": {"I*": 4.5, "CH3C(C)NCHC*": 2.0, "CCHNCC*": 1.4}, "most_limiting_step": "CH3C(C)NCHC* → CH2C(C)NCHC* + H*, in the dose and purge of Ni(iPr-dad)2. Its barrier on the bare face is 1.37 eV. Made ten times faster both ways, it raises the growth a few cycles later from 0.1 to 0.19, the most of 44 tried that pile up no residue. Over the last 20 of 200 more cycles the mean growth is 0.19 with that haste, and 0.1 without."}}, "RPBE": {"outcomes": {"50 to 650 °C": "no growth of Ni"}, "°C": [100, 150, 200, 250, 300, 350, 400], "Ni in a cycle": [0, 0, 0, 0, 0, 0, 0], "Ni from the precursor alone, with no sink for its carbon": [0, 0, 0, 0, 0, 0, 0], "Ni from the precursor alone, if its residues can form solids, and its carbon graphite, with no barrier": [0, 0, 0, 0, 0, 0, 0], "C left in broken ligands by its first dose": [0, 0, 0, 0, 0, 0, 0], "at_400_°C_where_the_cycles_give_no_growth": {"left_on_each_nm2": {"I*": 2.5}}}, "rev-vdW-DF2, if every adsorbate crowds every other": {"50 °C": "no growth of Ni", "75 to 200 °C": "no growth of Ni, with solid C favoured", "225 to 250 °C": "self-limited growth, with solid C favoured", "275 to 650 °C": "self-limited growth"}, "rev-vdW-DF2, if a metal atom can join or leave the film with one halogen, as at a kink": {"50 to 175 °C": "no growth of Ni, with solid C favoured", "200 to 225 °C": "self-limited growth, with solid C favoured", "250 to 650 °C": "self-limited growth"}}, "one_simulated_cycle": {"about": "Cycle 23 of rev-vdW-DF2's simulation at 325 °C, on each nm². Only the largest amounts are given.", "doses": [{"dose": "Ni(iPr-dad)2", "gases_given_off_less_taken_up": {"H2(g)": 15, "Ni(iPr-dad)2(g)": -1.1, "HCN(g)": 1.1, "C2H2(g)": 0.11}, "left_after_its_purge": {"I*": 4.7, "CCHNCC*": 3.5, "CHCC*": 0.91, "C2*": 0.11}}, {"dose": "CH3CH2I", "gases_given_off_less_taken_up": {"H2(g)": 0.21, "CH3CH2I(g)": -0.17, "C2H4(g)": 0.074, "I2(g)": 0.063, "HCN(g)": 0.024}, "left_after_its_purge": {"I*": 4.8, "CCHNCC*": 3.5, "CHCC*": 1.1}}, {"dose": "H2", "gases_given_off_less_taken_up": {"H2(g)": -18, "CH4(g)": 4.8, "C2H4(g)": 3.7, "HCN(g)": 3.4, "CH3CHCH2(g)": 0.46, "HI(g)": 0.039, "NH3(g)": 0.021}, "left_after_its_purge": {"I*": 4.7}}]}, "simulated_window_up_to_400_°C": {"rev-vdW-DF2": "250 to 400 °C", "r²SCAN+rVV10": "275 to 400 °C", "optB88-vdW": "275 to 400 °C", "RPBE": "none", "agreement": "The functionals disagree on whether there is one.", "rev-vdW-DF2, if every adsorbate crowds every other": "275 to 400 °C", "rev-vdW-DF2, if the steps whose tops weren't found have no barrier": "250 to 400 °C", "rev-vdW-DF2, if a metal atom can join or leave the film with one halogen, as at a kink": "250 to 400 °C", "what the precursor's own deposition leaves of each window if its carbon can also become graphite with no barrier": {"rev-vdW-DF2": "none", "r²SCAN+rVV10": "none", "optB88-vdW": "none"}, "caveat": "Within rev-vdW-DF2's window, a long dose of the precursor by itself favours solid C. It might go on decomposing on that solid, which the model can't show, so a real window may end far lower.", "solids_within_a_cycle": "At 325 °C rev-vdW-DF2 favours solid C after Ni(iPr-dad)2, by 0.98 eV an atom; and C after CH3CH2I, by 1.04 eV an atom. The model keeps such atoms on top, for another dose to remove, so a real film may be less pure, or that solid.", "self-limited growth, without the window's other conditions": {"rev-vdW-DF2": "200 to 400 °C", "r²SCAN+rVV10": "200 to 400 °C", "optB88-vdW": "225 to 400 °C", "RPBE": "none"}}}